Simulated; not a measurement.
{"formula": "SrMg2ZnF8", "space_group": "Cmmm", "property": "refractive index and optical absorption", "method": {"name": "r²SCAN by independent particles, moved to HSE06's gap, without excitons, local fields, phonons or spin–orbit coupling", "program": "dft", "known_error": "In our tests on 54 crystals with direct gaps over 1.2 eV, it missed the refractive index measured below the gap by 3% on average, while Abbe numbers were about a quarter too high, and absorption near the edge was often only half the measured."}, "notes": ["The onsets rest on HSE06's gap, which is too narrow in such halides, and leave out excitons, which lower a real edge and so take back part of that error. In our tests on five, that gap lay from 1.5 eV under the measured edge of absorption to 0.3 above it.", "The remaining notes are on the crystal's structure and ground state.", "The gap of a halide in r²SCAN is typically 25 to 35% too narrow, by our tests."], "structure": {"cell": {"a": 6.798, "b": 7.033, "c": 6.505}, "sites": [["Sr", "2a", 0, 0, 0], ["Mg", "4l", 0, 0.5, 0.2646], ["Zn", "2d", 0, 0, 0.5], ["F", "4i", 0, 0.3326, 0], ["F", "4j", 0, 0.3049, 0.5], ["F", "8o", 0.2128, 0, 0.2849]], "relaxed_in": "r²SCAN", "starting_structure": "a calculated one from the Alexandria database"}, "values": {"refractive_index_at_long_wavelengths": 1.42, "electronic_permittivity": 2.0, "refractive_index_at_589_nm": 1.42, "refractive_index_at_589_nm_by_polarisation": {"along a": 1.42, "along b": 1.42, "along c": 1.43}, "birefringence_at_long_wavelengths": 0.015, "birefringence_at_589_nm": 0.015, "abbe_number": 110, "onset_of_direct_absorption_at_1_per_μm_eV": 8.57, "onset_above_band_gap_eV": 0.59, "onset_of_direct_absorption_at_10_per_μm_eV": 9.32, "direct_absorption_at_589_nm_per_μm": 0, "efficiency_of_an_ideal_solar_cell_0.5_μm_thick_by_direct_absorption_percent": 0.0}, "ground_state": {"method": "r²SCAN", "program": "dft", "energy_above_hull_meV_per_atom": 92, "magnetic_order": "none"}, "notes_on_the_results": {"notes": ["Every transition is moved up by 1.74 eV, which makes the least direct gap 8.17 eV, as in HSE06. The band gap in HSE06 is 7.98 eV, and without phonons nothing is absorbed between the two.", "The transition across r²SCAN's least direct gap, at Γ, is forbidden or nearly so: its Kane energy 2|p|²/m is under 0.01 eV. The first transition at that point whose mean Kane energy is 1 eV or more lies 0.39 eV higher.", "Direct absorption that is under 1 per μm, but can still matter in a thick piece, begins at the least direct gap of 8.17 eV.", "Some polarisation reaches 1 per μm at 8.52 eV, and at 8.98 eV all of them do, a spread of 0.46 eV. By axis, it is first reached at 8.57 eV along a, 8.52 eV along b and 8.98 eV along c.", "Up to 15 eV, the mean ε₂, smoothed by 0.1 eV, has a peak of 1.6 at 13.1 eV."]}, "run_times": {"this_property": ["HSE06 single point with band energies (12 atoms, 32 k-points, bands at 1 k-point): 12 s on 16 vCPUs (AMD EPYC).", "r²SCAN single point with independent-particle optics, 2 runs (12 atoms, 96 k-points): 11 s (1 k-point for the optics, 30 empty bands) and 2.2 min (42 empty bands, k·p interpolation between the k-points) on 4 vCPUs (AMD EPYC).", "Together these used 13 vCPU-minutes."]}}